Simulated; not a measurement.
{"formula": "Si3N4", "space_group": "P6_3/m", "property": "point defect", "of": {"defect": "Bi on Si's site"}, "method": {"name": "HSE06 supercell at one k-point, with the atoms relaxed from where r²SCAN left them after a search in PBEsol, and corrected for its size, with r²SCAN's changes of energy in a larger supercell of 168 atoms", "program": "VASP 6.6.1, with our DFT code for the band gap and the permittivities, and pydefect 0.10.1 for the correction", "known_error": "This sort of defect wasn't checked systematically, but donors' levels deeper than 0.1 eV were 0.3 eV from measured ones on average, and anion vacancies' 0.5 eV; those tests had no larger supercell and no relaxation in the hybrid. This method failed a later check on impurities of many sorts, though it would have passed without the cases in Ge. It missed 11 of 52 measured levels, and we allowed at most a fifth. With each missed one put at a band edge, it was off by 17% of the gap on average, and a guess of mid-gap by 24%. That leaves out 54 more, which it hadn't settled or hadn't been run for. Of the 33 in hosts other than Ge it missed 2, and was off by 9%, against that guess's 24%."}, "notes": ["Spin–orbit coupling is left out, and could move a level in the 6p shell of Bi by half an eV or more, though hardly one in its 6s shell.", "The remaining notes are on the crystal's structure and ground state.", "The gap in r²SCAN is typically 20 to 30% too narrow, by our tests."], "caution": "Some of these results are doubtful; see the notes after them.", "values": {"host_band_gap_eV": 5.77, "stable_charges": [1, -1, -2, -3], "transition_levels": [{"charges": "+1/-1", "above_valence_band_eV": 1.95, "below_conduction_band_eV": 3.82}, {"charges": "-1/-2", "above_valence_band_eV": 4.84, "below_conduction_band_eV": 0.93}, {"charges": "-2/-3", "above_valence_band_eV": 5.12, "below_conduction_band_eV": 0.65}]}, "structure": {"cell": {"a": 7.606, "c": 2.906}, "sites": [["Si", "6h", 0.1755, 0.4061, 0.25], ["N", "2c", "1/3", "2/3", 0.25], ["N", "6h", 0.3303, 0.2991, 0.25]], "relaxed_in": "r²SCAN", "starting_structure": "a measured one from the Crystallography Open Database"}, "ground_state": {"method": "r²SCAN", "program": "our DFT code", "energy_above_hull_meV_per_atom": 0, "magnetic_order": "none"}, "notes_on_the_results": {"notes": ["Charges from +1 to −3 were calculated, in a supercell of 84 atoms whose images lie 9.6 Å apart. There, at one mean-value k-point, away from Γ, VASP relaxed 24 defect structures with PBEsol, and then, with r²SCAN, the best at each charge that the defect held. A relaxation stops, often at its first step in the second functional, once it is predicted to gain under 4 meV more in the first or 8 meV in the second, and that gain is counted. One that runs out of steps may have up to 50 meV left. The size correction (after Kumagai and Oba) uses a static permittivity of 7.7.", "VASP then relaxed the perfect cell and five of the defect's structures in HSE06, on the same lattice. The perfect cell's atoms hardly moved. The valence-band top is the perfect cell's highest level, moved by r²SCAN's step from its k-point to the true top, and the gap of 5.8 eV is HSE06's by our DFT code.", "With r²SCAN, VASP also relaxed the states that are stable or nearly so in a larger supercell, of 168 atoms whose images lie 13.2 Å apart, and corrected them likewise. That changed their energies by −0.05 eV at +1, +0.02 eV at 0, +0.02 eV at −1, −0.01 eV at −2 and +0.15 eV at −3. HSE06 wasn't run in that cell, and its energies at those charges are given the same changes. A still larger cell might move a level by up to as much again, either way.", "As the Fermi level rises through the gap, the defect's charge goes from +1 to −1, then −2, then −3. (+1/−1) lies 1.95 eV above the valence-band top and 3.82 eV below the conduction-band bottom. It takes more than one electron at once (negative U), and there the charge 0 lies 0.14 eV higher. (−1/−2) lies 4.84 eV above the valence-band top and 0.93 eV below the conduction-band bottom. (−2/−3) lies 5.12 eV above the valence-band top and 0.65 eV below the conduction-band bottom.", "Counting from the valence-band top, the study from r²SCAN's energies, in the same gap, has (+1/0) at 1.86 eV; (0/−1) at 1.91 eV; (−1/−2) at 4.84 eV; (−2/−3) at 5.24 eV.", "At a charge of +1, it has 4 N at 2.02 Å, where Si had 4 N at 1.73 Å. At a charge of −1, it has 4 N at 2.14 to 2.53 Å, where Si had 4 N at 1.73 Å (of which 1 N is now 3.65 Å away), and lies 1.8 Å off the site. At a charge of −2, with one unpaired electron and 66% of the atoms' spin on one Bi, it has 4 N at 2.18 to 2.54 Å, where Si had 4 N at 1.73 Å (of which 1 N is now 3.85 Å away), and lies 2.0 Å off the site. At a charge of −3, it has 3 N at 2.22 to 2.55 Å, where Si had 4 N at 1.73 Å (of which 2 N are now 3.08 to 3.92 Å away), and lies 2.1 Å off the site, and one N atom has moved 0.8 Å away from the defect's site.", "The defect's own relaxation in HSE06 gained 0.02 eV at +1, 0.01 eV at 0, 0.01 eV at −1, 0.01 eV at −2 and 0.01 eV at −3.", "The following capture's numbers are only for information, and aren't settled, since one of its two states isn't counted as stable. At a charge of +1 the defect can capture an electron from the conduction-band bottom, which frees 3.68 eV. The atoms then rearrange, by 26.4 amu^½ Å in mass-weighted distance, and give 1.01 eV to phonons, so the emission peaks at 2.66 eV. Of that relaxation, 0.24 eV is the correction for the cell's size, mostly for the ions' polarisation beyond it. The motion and its forces are only those within the cell. An atom moves by 1.5 Å or more, so that distance is too long if a like site lies nearer. By the forces that set off that motion, the phonons' mean energy is 99 meV, and so the Huang–Rhys factor is 10. That makes the band 0.75 eV wide at half its height in the cold, and 0.76 eV at 300 K. The two states' parabolas cross 1.8 eV up, which is the classical barrier to capture without light. Any error in HSE06's gap passes into these energies. This capture is at the level (+1/0), 2.09 eV above the valence-band top and 3.68 eV below the conduction-band bottom. That isn't among the levels above, since the state at a charge of 0 misses being stable by 0.14 eV where it comes nearest. In that state, with one unpaired electron and 75% of the atoms' spin on one N, it has 4 N at 2.15 to 2.53 Å, where Si had 4 N at 1.73 Å (of which 1 N is now 3.68 Å away), and lies 1.9 Å off the site.", "At a charge of −2 and −3 it has moved so far that it is really an interstitial beside a vacancy. Only the nearest neighbours are listed, so longer bonds may be left out.", "HSE06 often makes so wide a gap too narrow, by a few tenths of an eV or, in the widest, by over 2 eV, so levels may lie further from one edge or both than is given, and one just inside the true gap may be missed.", "The functionals r²SCAN, HSE06 and DD-RSH-CAM agree that this defect can turn positive (a donor level) or negative (an acceptor level), but not on its charges: in r²SCAN it is stable at a charge of +1, 0, −1, −2 and −3; in HSE06 and DD-RSH-CAM at +1, −1, −2 and −3. A level counts here however deep it is, and needn't dope the crystal. Further charges may be stable in DD-RSH-CAM. Of the levels that can be compared, (−2/−3) differs most: r²SCAN, HSE06 and DD-RSH-CAM put it 91%, 89% and 85% of the way up their gaps, and differ by 6% of the gap. These results aren't independent: each hybrid starts from r²SCAN's structures and spins and tries no other charge, and r²SCAN takes HSE06's band edges.", "Across a series of dopants on Si's site in this crystal, r²SCAN, HSE06 and DD-RSH-CAM mostly agree on the trend of the levels that all three give as values. Among 17 dopants, 121 pairs of those levels have the same charges and lie at least 5% of the gap apart in some functional, and all three put 120 of these pairs in the same order. That leaves out any level that one of them doesn't settle, on which they may agree less. On whether a dopant can turn positive, negative, both or neither anywhere in the gap, they agree for 11 of the 12 whose stable charges all three give."]}, "run_times": {"this_property": ["Our DFT code, r²SCAN single point (14 atoms, 72 k-points): 5 s on 4 vCPUs (AMD EPYC).", "Our DFT code, HSE06 single point with band energies (14 atoms, 63 k-points, bands at 6 k-points): 34 s on 16 vCPUs (AMD EPYC).", "Our DFT code, r²SCAN single point with band energies (14 atoms, 160 k-points, bands at 4 k-points): 6 s on 4 vCPUs (AMD EPYC).", "Our DFT code, r²SCAN DFPT Γ-point phonons, permittivity and Born charges with their ground state (14 atoms, 72 k-points, further k-points of its own for the field's response): 18 s on 16 vCPUs (AMD EPYC).", "pydefect, finite-size charge corrections, 34 runs: 2 to 3 s each on 4 vCPUs, summing to 95 s.", "Its runs, timed or not, include those on the perfect crystal, and the semilocal search for the defect's structures."]}}